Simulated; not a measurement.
{"formula": "La2NiCuGe4", "space_group": "Amm2", "property": "relaxed structure and formation energy", "method": {"name": "r²SCAN", "program": "dft", "known_error": "On alloys and other crystals with few anions or none in our tests, it missed measured formation enthalpies by 0.05 eV per atom and volumes by 1.5% on average. Its competing phases and elements may have used any of our builds. Put on one zero, their energies agreed within 0.13 meV per atom in nine of ten, but about one magnetic run in fifty ended in another state."}, "notes": ["A learned potential took the relaxation's first steps, and DFT finished it. No distortion of lower symmetry was looked for, except any that an order of spins or orbitals brings, so the crystal may be unstable against one.", "The hull is built from a list of measured and predicted phases of these elements, in the same method. Most of those were relaxed by a learned potential and then loosely by DFT, which in a few left the potential's cell as it was.", "In our tests the cohesive energies of 22 transition metals missed by 0.4 eV per atom on average, and a compound carries its elements' errors in proportion.", "The states at the Fermi level are averaged over about 0.1 eV.", "A label such as La1 counts that element's sites, in the structure's order.", "The formation energy is relative to double hcp La, ferromagnetic fcc Ni, fcc Cu and diamond Ge.", "Our list of phases has no other structure of this formula, so none was compared."], "values": {"formation_energy_eV_per_atom": -0.749, "energy_above_hull_meV_per_atom": 0, "cohesive_energy_eV_per_atom": 4.74, "band_gap_eV": 0.0, "states_at_fermi_level_per_eV_per_atom": 0.28, "unenhanced_sommerfeld_coefficient_mJ_per_K2_per_mol_of_atoms": 0.67, "density_g_per_cm3": 7.28, "volume_Å3_per_atom": 19.68, "magnetic_order": "none", "dimensions_of_bonding": 3, "is_polar": true, "nearest_neighbours_Å": {"Ni–Ge": 2.37, "Cu–Ge": 2.39, "La–Ge": 3.21}, "neighbours": {"La1": "10 Ge at 3.22 to 3.42 Å and 4 Cu at 3.25 Å", "La2": "10 Ge at 3.21 to 3.27 Å and 4 Ni at 3.32 Å", "Ni": "5 Ge (1 at 2.37, 2 at 2.39 and 2 at 2.42 Å) and 4 La at 3.32 Å", "Cu": "5 Ge (1 at 2.39, 2 at 2.48 and 2 at 2.51 Å) and 4 La at 3.25 Å", "Ge1 and Ge4": "2 Ni at 2.39 to 2.42 Å, 2 Cu at 2.48 to 2.51 Å, 4 Ge at 3.04 Å and 4 La at 3.22 to 3.27 Å", "Ge2": "1 Ni at 2.37 Å, 2 Ge at 2.55 Å and 6 La (4 at 3.21 and 2 at 3.42 Å)", "Ge3": "1 Cu at 2.39 Å, 2 Ge at 2.55 Å and 6 La (2 at 3.27 and 4 at 3.28 Å)"}, "shortest_distances_of_other_pairs_Å": {"Ni–Cu": 3.84}, "lowest_mixture_of_other_formulas": [{"formula": "LaCuGe2", "space_group": "Cmcm", "share_of_atoms": 0.5, "formation_energy_eV_per_atom": -0.678, "structure_is_from": "the Materials Project"}, {"formula": "LaNiGe2", "space_group": "Cmcm", "share_of_atoms": 0.5, "formation_energy_eV_per_atom": -0.809, "structure_is_from": "the Materials Project"}], "energy_above_that_mixture_meV_per_atom": -5}, "structure": {"cell": {"a": 4.252, "b": 4.345, "c": 17.043}, "sites": [["La", "2a", 0, 0, 0], ["La", "2b", 0.5, 0, 0.2154], ["Ni", "2a", 0, 0, 0.794], ["Cu", "2b", 0.5, 0, 0.432], ["Ge", "2a", 0, 0, 0.3569], ["Ge", "2a", 0, 0, 0.655], ["Ge", "2b", 0.5, 0, 0.572], ["Ge", "2b", 0.5, 0, 0.8578]], "relaxed_in": "r²SCAN", "before_relaxation": {"source": "a calculated one from the Open Quantum Materials Database", "space_group": "Amm2", "cell": {"a": 4.294, "b": 4.353, "c": 17.063}, "sites": [["La", "2a", 0, 0, 0], ["La", "2b", 0.5, 0, 0.2148], ["Ni", "2a", 0, 0, 0.7925], ["Cu", "2b", 0.5, 0, 0.4313], ["Ge", "2a", 0, 0, 0.3557], ["Ge", "2a", 0, 0, 0.6539], ["Ge", "2b", 0.5, 0, 0.5714], ["Ge", "2b", 0.5, 0, 0.8569]]}}, "notes_on_the_results": {"notes": ["The relaxed crystal is itself among the listed phases, one from OQMD.", "No lower state came from starting with parallel or opposed spins."]}, "run_times": {"relaxation_and_ground_state": ["The learned potential PET-OMat, first guess at the structure, which DFT may not use (8 atoms): 9 s on 4 vCPUs (Intel Xeon).", "r²SCAN single point, 8 runs (8 atoms): from 13 s (216 k-points, light settings) to 56 s (512 k-points) on 4 vCPUs (Intel Xeon), summing to 3.9 min.", "r²SCAN single point, 4 runs (16 atoms, spin-polarised, light settings): from 17 s to 27 s (both of those: 98 k-points) on 16 vCPUs, summing to 84 s.", "r²SCAN relaxation (8 atoms, 280 k-points, 5 steps): 14 s on 16 vCPUs (Intel Xeon).", "r²SCAN single point with band energies (8 atoms, 270 k-points, bands at 236 k-points): 13 s on 16 vCPUs (AMD EPYC).", "Together these used 46 vCPU-minutes."]}}